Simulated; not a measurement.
{"formula": "Tl2Ba2CuO6", "space_group": "I4/mmm", "property": "magnetic ground state among collinear orders", "method": {"name": "r²SCAN+U (U = 3 eV on Cu)", "program": "dft", "known_error": "It can choose the wrong order, or give one to a crystal that really has none, and on three antiferromagnets of divalent Cu in our tests, r²SCAN with a U made the strongest coupling 1.3 to 1.9 times the measured one. Its competing phases and elements may have used one too. Put on one zero, their energies agreed within 0.13 meV per atom in nine of ten, but about one magnetic run in fifty ended in another state."}, "notes": ["The moments are spins alone, and a site's is that within a sphere whose radius is about 0.4 of its atom's shortest bond.", "The values with spin–orbit coupling rest on a further run, with no atom moved and the spins started along c. All the others leave it out.", "A measured crystal that otherwise matches it is reported with a distortion to a lower symmetry, which the calculated one lacks.", "In our tests on ten oxides and oxychlorides of divalent Cu, the gap in r²SCAN with a U missed measured ones by 0.4 eV on average, and was from 1.0 too narrow to 0.4 too wide.", "Where Cu is beyond divalent, the gap and the moments can be false: r²SCAN with a U gave both to LaCuO₃, whose films are paramagnetic metals (Wang et al., arXiv:2504.07369, 2025)."], "caution": "Some of these results are doubtful; see the notes after them.", "structure": {"cell": {"a": 3.877, "c": 23.545}, "sites": [["Tl", "4e", 0, 0, 0.2021], ["Ba", "4e", 0, 0, 0.4197], ["Cu", "2a", 0, 0, 0], ["O", "4c", 0, 0.5, 0], ["O", "4e", 0, 0, 0.1179], ["O", "4e", 0, 0, 0.2885]], "relaxed_in": "r²SCAN+U (U = 3 eV on Cu)", "starting_structure": "a calculated one from the Materials Project"}, "values": {"magnetic_order": "antiferromagnetic", "kind_of_order_is_decided_in_this_method": true, "net_moment_μB_per_formula_unit": 0.0, "site_moments_μB": {"Cu": [0.56, -0.56]}, "with_spin_orbit": {"sizes_of_spin_moments_μB": {"Cu": 0.56}}, "without_it_on_the_same_k_points": {"sizes_of_spin_moments_μB": {"Cu": 0.56}}, "list_of_orders": [{"order": "the ground state's order (spins opposed in all of the Cu–Cu pairs at 3.87 Å and half at 12.12 Å)", "energy_meV_per_magnetic_atom": -149}, {"order": "spins opposed in half of the Cu–Cu pairs at 3.87 Å and half at 12.12 Å", "energy_meV_per_magnetic_atom": -38}, {"order": "no moments", "energy_meV_per_magnetic_atom": -9.5}, {"order": "spins opposed in none of the Cu–Cu pairs at 3.87 Å and all at 12.12 Å (0.3 μB on Cu)", "energy_meV_per_magnetic_atom": -0.1}, {"order": "parallel spins (0.2 μB on Cu)", "energy_meV_per_magnetic_atom": 0}]}, "ground_state": {"method": "r²SCAN+U", "program": "dft", "energy_above_hull_meV_per_atom": 1}, "notes_on_the_results": {"notes": ["By their coarse meshes of k-points, the list's energies can be several meV off.", "Spins are opposed in all of the Cu–Cu pairs at 3.88 Å and in none at 5.48 Å. The spins form alternating (110) layers, 2.7 Å apart. The pairs that O bridges at over 140° are Cu–O–Cu at 3.88 Å (180°), all opposed.", "This is the lowest state found from five collinear starts. The list's distances and energies, per Cu, are from rougher runs with fewer k-points, on the structure relaxed from parallel spins. With the two compared states relaxed and with the full k-points, this state lies 150 meV per Cu below parallel spins.", "The electrons with a U may settle in several states, and this is the lowest that a search found in this cell."]}}